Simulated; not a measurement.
{"formula": "HfPt3", "space_group": "P6_3/mmc", "property": "Seebeck coefficient against doping and temperature", "of": {"carriers": "holes"}, "method": {"name": "Boltzmann equation at a constant relaxation time, on HSE06's bands with spin–orbit coupling, as our own script fitted them to its levels and r²SCAN's", "program": "The DFT code and BoltzTraP2 26.3.1", "known_error": "In our tests on five undoped semimetals at 300 K, it had the wrong sign in two, and missed the measured coefficients by 8 to 79 μV/K, while it gave another, Fe₂VAl, a false gap of about 1 eV. In later tests with the DFT code on ScAs and WSi₂, whose bands overlap by over 1 eV, it had the right signs, and missed their small coefficients by up to 7 μV/K. Our only test on a doped crystal whose bands overlap by over 0.1 eV in r²SCAN was Cu₃SbSe₄, which is really a semiconductor, and there it missed measured coefficients by up to 370 μV/K."}, "notes": ["Each mass is that of one parabolic band with as many holes and the same conductivity or Seebeck coefficient. Those are of the holes alone, and count the undoped crystal's own among them.", "The values without an axis are for grains of all orientations side by side.", "While one sign of carrier conducts, the coefficient depends on how the relaxation time changes with energy, and not on its length. The second set of values has scattering in proportion to the density of states, which in doped crystals missed measurements by more, nearly always falling short, and sometimes had the wrong sign. Among undoped semimetals it had the measured sign in CoSi, NbP, NbAs, TaAs and ScAs, but on r²SCAN's bands not in Fe₂VAl.", "Doping only moves the Fermi level in the static crystal's bands, which is crude at 10²¹ per cm³. Phonon drag and polarons are left out, and whether the crystal can be so doped or so heated isn't calculated."], "caution": "Some of these results are doubtful; see the notes after them.", "structure": {"cell": {"a": 5.667, "c": 9.258}, "sites": [["Hf", "2a", 0, 0, 0], ["Hf", "2c", "1/3", "2/3", 0.25], ["Pt", "6g", 0.5, 0, 0], ["Pt", "6h", 0.8304, 0.6608, 0.25]], "relaxed_in": "r²SCAN", "starting_structure": "a measured one from the Crystallography Open Database"}, "values": {"net_doping_per_cm3": [1e+18, 1e+19, 1e+20, 1e+21], "seebeck_coefficient_microvolt_per_K": {"300 K": [-1, -1, 0, 6], "600 K": [-2, -1, 1, 26], "900 K": [1, 2, 5, 39]}, "seebeck_coefficient_with_scattering_by_density_of_states_microvolt_per_K": {"300 K": [16, 16, 19, -79], "600 K": [34, 34, 37, -50], "900 K": [38, 38, 37, -26]}, "seebeck_coefficient_by_axis_microvolt_per_K": {"a": {"300 K": [12, 12, 13, 6], "600 K": [23, 24, 25, 30], "900 K": [36, 36, 38, 51]}, "c": {"300 K": [-15, -15, -14, 4], "600 K": [-28, -28, -27, 17], "900 K": [-36, -36, -34, 17]}}, "conductivity_over_relaxation_time_1e18_per_ohm_m_s": {"300 K": [68, 68, 68, 81], "600 K": [70, 70, 70, 84], "900 K": [72, 72, 72, 85]}, "conductivity_over_relaxation_time_by_axis_1e18_per_ohm_m_s": {"a": {"300 K": [51, 52, 54, 87], "600 K": [53, 54, 56, 87], "900 K": [56, 56, 58, 85]}, "c": {"300 K": [100, 100, 97, 68], "600 K": [100, 100, 98, 77], "900 K": [100, 100, 100, 86]}}, "undoped_seebeck_coefficient_microvolt_per_K": {"300 K": -1, "600 K": -2, "900 K": 1}, "undoped_seebeck_coefficient_with_scattering_by_density_of_states_microvolt_per_K": {"300 K": 16, "600 K": 34, "900 K": 38}, "undoped_seebeck_coefficient_by_axis_microvolt_per_K": {"a": {"300 K": 12, "600 K": 23, "900 K": 36}, "c": {"300 K": -15, "600 K": -28, "900 K": -36}}, "undoped_conductivity_over_relaxation_time_1e18_per_ohm_m_s": {"300 K": 68, "600 K": 70, "900 K": 72}, "undoped_conductivity_over_relaxation_time_by_axis_1e18_per_ohm_m_s": {"a": {"300 K": 51, "600 K": 53, "900 K": 56}, "c": {"300 K": 100, "600 K": 100, "900 K": 100}}, "undoped_carriers_of_each_sign_per_cm3": {"300 K": 3.4e+20, "600 K": 3.5e+20, "900 K": 3.9e+20}, "fermi_level_below_the_valence_band_top_eV": {"300 K": [0.46, 0.46, 0.48, 0.77], "600 K": [0.46, 0.47, 0.49, 0.73], "900 K": [0.47, 0.47, 0.49, 0.69]}, "conductivity_mass_in_electron_masses": {"300 K": [0.2, 0.2, 0.21, 0.35], "600 K": [0.21, 0.21, 0.21, 0.34], "900 K": [0.22, 0.23, 0.23, 0.36]}, "seebeck_mass_in_electron_masses": {"300 K": [0.36, 0.37, 0.37, 0.19], "600 K": [0.35, 0.35, 0.35, 0.49], "900 K": [0.37, 0.37, 0.38, 0.61]}, "highest_power_factor_over_relaxation_time_1e10_W_per_m_K2_s": {"300 K": 0.5, "600 K": 5.6, "900 K": 13}, "doping_at_that_power_factor_per_cm3": {"300 K": 6e+20, "600 K": 1e+21, "900 K": 1e+21}, "seebeck_coefficient_at_that_power_factor_microvolt_per_K": {"300 K": 8, "600 K": 26, "900 K": 39}, "overlap_of_these_bands_eV": 0.64}, "ground_state": {"method": "r²SCAN", "program": "dft", "energy_above_hull_meV_per_atom": 0, "magnetic_order": "none"}, "notes_on_the_results": {"notes": ["The bands are r²SCAN's, corrected by a fit to HSE06's own levels at 48 k-points. Near the edges the fit misses a point that is left out of it by about 13 meV, on average.", "The bands have an overlap of 0.64 eV, against an overlap of 0.61 eV in r²SCAN with spin–orbit coupling. A narrow gap or an overlap can change much with the method, and these results with it. HSE06 was made self-consistent on a thin k-mesh, which can widen a narrow gap by about 0.05 eV.", "Within 0.3 eV of their top, the valence bands have maxima at a point near k = (0, 0, 0.21) (2 valleys) and at a point near k = (0.11, 0, 0) (6 valleys, 0.05 eV lower). Here k is in the reciprocal axes of the conventional cell. Near the valence band's top the fit misses one of HSE06's own levels by 25 meV, so a valley there may be only the fit's, and the holes' masses and coefficients may be well off. Valleys with a barrier of under 15 meV between them count as one.", "BoltzTraP2 interpolated the bands from 607 k-points that symmetry leaves distinct, and misses further points in and around the overlap by about 3 meV.", "If the real crystal has a gap, even HSE06 may leave it too narrow or closed, since the structure was relaxed without one, which can move the bonds that set it.", "The undoped crystal's own electrons and holes change the coefficient by 10 μV/K or more up to 10²⁰ per cm³ at 300 K, up to 10²⁰ at 600 K and up to 10²¹ at 900 K, and the second set's often at heavier doping and lower temperature too. Those values, of which some even have their sign reversed, hang on the overlap, and on giving electrons and holes the same relaxation time.", "The undoped values hang on the overlap, and the coefficient above all on the assumption that electrons and holes have the same relaxation time. At 300 and 600 K the two sets disagree even in its sign, so the bands alone don't settle it.", "The highest power factor is sought among the dopings of 10¹⁷ to 10²¹ per cm³ that give the coefficient the carriers' own sign, and leave the Fermi level within 0.5 eV of the overlap. At 600 and 900 K it is still rising at one of those limits. At 300, 600 and 900 K its coefficient is under 100 μV/K in size, so the carriers' own conduction of heat would leave a poor thermoelectric."]}, "run_times": {"this_property": ["r²SCAN+SOC single point with band energies, 19 runs (16 atoms, 320 k-points): from 27 s (bands at 5 k-points) to 2.4 min (bands at 49 k-points) on 16 vCPUs, summing to 19 min.", "Gaussian-process model of a hybrid's correction to the bands, 4 runs: 2 to 4 s each on 4 vCPUs (Intel Xeon), summing to 11 s.", "HSE06+SOC single point with band energies, 7 runs (16 atoms, 18 k-points, bands at 6 k-points, light settings): 82 s to 2.6 min each on 32 vCPUs, summing to 14 min.", "BoltzTraP2, band interpolation and Boltzmann transport (16 atoms, 18 bands, 607 irreducible k-points): 19 s on 4 vCPUs (Intel Xeon).", "BoltzTraP2, band interpolation and search for valleys (16 atoms, 18 bands, 607 irreducible k-points): 12 s on 4 vCPUs (Intel Xeon).", "Together these used 13 vCPU-hours."]}}